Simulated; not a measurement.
{"formula": "CsIn2Bi2", "space_group": "I4/mmm", "property": "orbital make-up of the electronic states", "method": {"name": "r²SCAN+rVV10, with Löwdin's projections of the states", "program": "our DFT code", "known_error": "In our tests on 61 crystals, our DFT code and VASP agreed within 0.05 eV on a centre and 1 point on a share nine times in ten, but another choice of orbitals often changes a share by 10 to 60% of itself, and typically moves a centre by 0.1 eV, or by 0.3 for an early metal's d and 0.7 for a metal's p."}, "notes": ["Our DFT code projects the states on free atoms' orbitals, made orthogonal by Löwdin's method, and our own script averages over energy, so counts and shares are approximate.", "A shell's centre is the mean energy of the middle 80% of its filled states, over all its element's atoms, and its marks are the means around their 10% and 90% points. Its count includes its share of the bonds, so a formally empty shell has one too.", "Energies are from the Fermi level, and states are counted down to −17 eV. A shell may have gaps between its marks, so its centre is a mean and needn't be a level. Weight in a distant band can pull a mark far out, and the centre too.", "Densities of states are of both spins, and are converged to about 5%, except beside narrow peaks and in dips. Those at the Fermi level are averaged over about 0.1 eV, so beside a steep edge they take in its tail.", "The empty d shell of Cs isn't projected on, though those of Ca, Sr and Ba are. So the other atoms' figures take in part of that weight, and can read up to about a fifth higher than they would beside one of those three.", "The rest of the states lies in shells that aren't named, such as most elements' outer s, or in no orbital, as between the atoms. Most metals' empty p shells aren't projected on, so their neighbours' counts and shares take in part of that weight.", "These states are calculated without spin–orbit coupling, which would split Bi 6p, Cs 5p and In 5p."], "values": {"filled_shells": {"Cs 5p": {"electrons_per_atom": 6.0, "centre_eV": -10.11, "lower_mark_eV": -10.3, "upper_mark_eV": -10.0}, "In 5s": {"electrons_per_atom": 1.3, "centre_eV": -5.16, "lower_mark_eV": -8.4, "upper_mark_eV": -1.1}, "In 5p": {"electrons_per_atom": 1.7, "centre_eV": null, "lower_mark_eV": null, "upper_mark_eV": -1.2}, "Bi 6s": {"electrons_per_atom": 1.7, "centre_eV": -10.99, "lower_mark_eV": -11.9, "upper_mark_eV": -6.4}, "Bi 6p": {"electrons_per_atom": 3.5, "centre_eV": -2.65, "lower_mark_eV": -5.8, "upper_mark_eV": -1.0}}, "states_at_the_fermi_level_per_eV_per_atom": 0.17, "mean_states_per_eV_per_atom_in_ranges_from_the_fermi_level": {"−1.5 to 0 eV": 0.33, "−0.3 to 0 eV": 0.17, "0 to 0.3 eV": 0.2, "0 to 1.5 eV": 0.45}, "shares_at_the_fermi_level_percent": {"In 5s": 36, "Bi 6p": 31, "In 5p": 24, "Bi 6s": 2, "the rest": 6}, "states_at_the_fermi_level_per_eV_per_atom_of_its_element": {"In 5s": 0.15, "In 5p": 0.1, "Bi 6s": 0.009, "Bi 6p": 0.13}}, "structure": {"cell": {"a": 5.036, "c": 14.981}, "sites": [["Cs", "2a", 0, 0, 0], ["In", "4d", 0, 0.5, 0.25], ["Bi", "4e", 0, 0, 0.3657]], "relaxed_in": "r²SCAN+rVV10", "starting_structure": "a calculated one from the Alexandria database"}, "ground_state": {"method": "r²SCAN+rVV10", "program": "our DFT code", "energy_above_hull_meV_per_atom": 0, "magnetic_order": "none"}, "notes_on_the_results": {"notes": ["Part of In 5p lies far down, among the s bands, which pull its lower mark down to −11.3 eV, and can pull its centre too, which comes out at −4.04 eV, so neither is given as a value.", "Within 1.5 eV of the Fermi level the density of states, per eV and atom and averaged over about 0.1 eV, is highest (0.82) at the upper end of that range. Within 1.5 eV of the Fermi level it is lowest (0.16) at −0.10 eV."]}, "run_times": {"this_property": ["Our DFT code, r²SCAN+rVV10 single point with density of states (5 atoms, 8×8×8 k-mesh, 14×14×14 k-mesh for the density of states): 9 s on 16 vCPUs (AMD EPYC)."]}}